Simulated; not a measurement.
{"step": "TaCp(CO)* → Ta(Cp)* + CO*", "abbreviations": {"Cp": "cyclopentadienyl, C5H5"}, "face": "ε-TaN(10-11)", "about": "Part of a network of reactions for the thermal atomic layer deposition of TaN on itself. The slab was cut from the crystal at rev-vdW-DF2's lattice (a = 5.210, c = 2.913 Å), and is 9.2 Å thick, with its lowest 58% of atoms held and N outermost. In rev-vdW-DF2 it had the lowest surface energy of 12 endings with the film's own formula, of 4 low-index faces that aren't polar, each in its smallest cell. In rev-vdW-DF2's tests of this slab with Cl, CO and an adatom, a finer k-mesh than the energies' moved an energy of adsorption by up to 0.02 eV (0.7%), a wider cell (where the site was the same) by 0.006 eV (0.3%), and more held layers by 0.03 eV (1.1%), where the percentages are of those energies' mean size. Vibrations are taken on a rigid slab, so by the reduced mass the stretch of a bond to one of its N, other than H's, can be a quarter or more too low. The film is taken to be this form of the crystal, though it may grow in another, or be amorphous.", "method": "Plane-wave PAW DFT in our DFT code. rev-vdW-DF2 made the structures and vibrations, from starts that learned potentials proposed, and r²SCAN+rVV10, optB88-vdW and RPBE are single points on those structures. optB88-vdW is close kin to rev-vdW-DF2, so their agreement shows little, and RPBE has no dispersion, so it binds large fragments too weakly. A star marks what is adsorbed. Each fragment is alone in its cell on a clean face, where a film that grows is crowded and rough. Energies are electronic, with no zero-point energy unless they say so. The slab is Ta48N48, with its lowest 56 atoms held, in a cell of 1.12 nm² by 27.5 Å, with a dipole correction. Its k-mesh is 2×2 shifted for structures and 3×3 shifted for energies, which are extrapolated from a Gaussian smearing of 0.2 eV. Each energy had a search for lower electronic states. rev-vdW-DF2's also tested for a magnet, and the other methods have spin only where it found one. Wavenumbers are with the slab held still, so by the reduced mass the stretch of a bond to one of its atoms is too low, by up to about half where that atom is much the lighter. Reactants and products are each at their lowest found, and apart, from runs that aren't among those timed here. Atoms count as bonded within 1.22 times the sum of their covalent radii plus 0.1 Å, and hollows of different stacking aren't told apart.", "search": "The learned potential PET-MAD began 18 scans and 40 guesses with the bonds half made, and refined the lowest, which it also tried at 24 other places. Another learned potential climbed from 32 copies of the lowest tops. DFT tried 2 of the lowest paths, and a lower one may exist. Moves between sites and conformers are taken to be faster than the step. One calculator jumped between all these structures, which is the likely cause of any warning on its trajectory's energy.", "known_errors": ["Against 15 barriers of small molecules on Ru, Rh, Ir and NiAl, derived from measurements (three are those of functionals that match molecular beams, one of them RPBE), the mean absolute error was 0.41 eV (46% of the mean size) in rev-vdW-DF2, 0.50 (55%) in r²SCAN+rVV10, 0.35 (39%) in optB88-vdW and 0.16 (18%) in RPBE. On average rev-vdW-DF2 put the 7 from the gas 0.56 eV (77%) too low, the 5 splittings on the surface 0.29 eV (31%) too low and the 3 recombinations 0.28 eV (22%) too high. In rev-vdW-DF2, 29 differences between them of over 0.2 eV (0.87 on average) were 58% off, and 86% had the right sign. So rev-vdW-DF2 missed our pass mark (0.2 eV and 25%, with differences under 50% off and 85% right in sign). RPBE met it. Trends between faces are barely tested. No measured case had a halogen, a precursor or a large ligand, or was on Mo or a silicide.", "In all 26 whole reactions that were checked against tabulated enthalpies (of metal halides, carbonyls and RuO₄), all four methods put the way from the gaseous precursor to the film too far uphill, by a mean 1.6 to 1.9 eV a molecule (47% to 57% of the mean size). Their spread doesn't show this error, and how it's shared among the steps is unknown.", "A random 162 steps were searched again on PET-MAD alone, about three times as hard and from another seed. In rev-vdW-DF2 its top was over 0.1 eV lower (about 14% of a typical barrier) in 24, and that much higher in 11. Only 10 of the lower ones were converged saddles that lead to the products, and those were at most 0.5 eV lower.", "As a test of the program alone, VASP made r²SCAN+rVV10 single points on the same structures for 1099 steps of smaller fragments without spin. Its barriers differed from our DFT code's by a mean 0.004 eV (0.6% of their mean size), and by at most 0.03."], "outcome": "The top is a saddle that was converged on DFT's forces, with a negative curvature along its mode. DFT relaxations from its two sides gave the structures before and after it. Those could stop at 0.05 eV/Å, so either may be a shelf and no true minimum.", "top_above_the_reactants_eV": {"rev-vdW-DF2": 1.4, "r²SCAN+rVV10": 1.56, "optB88-vdW": 1.36, "RPBE": 1.26, "range": "0.30 eV, 22% of their mean size (0.20 eV without RPBE)"}, "reaction_energy_eV": {"rev-vdW-DF2": 1.08, "r²SCAN+rVV10": 1.14, "optB88-vdW": 1.09, "RPBE": 1.13, "range": "0.06 eV, 5% of their mean size (0.06 eV without RPBE)", "signs": "agree"}, "rates": {"about": "By transition-state theory, at kT/h over the highest in free energy of the top and the two sides, with no tunnelling, diffusion or count of equivalent paths. Where two fragments meet, a constant is per site, and is to be multiplied by both coverages. The adsorbate's atoms vibrate harmonically on a rigid slab, with imaginary modes and those under 50 cm⁻¹ raised to that, which understates the entropy of what is loosely bound.", "°C": [200, 300, 400], "forward": {"rev-vdW-DF2_zero_point_change_to_the_top_eV": -0.06, "rev-vdW-DF2_prefactor_over_the_top_at_300_°C_per_s": "1.7e+13", "log10_rate_constant_per_s": {"rev-vdW-DF2": [-1.1, 1.4, 3.3], "r²SCAN+rVV10": [-2.8, 0.1, 2.1], "optB88-vdW": [-0.6, 1.9, 3.6], "RPBE": [0.4, 2.7, 4.3], "range": [3.2, 2.6, 2.2], "range_without_RPBE": [2.2, 1.8, 1.5]}}, "backward": {"rev-vdW-DF2_zero_point_change_to_the_top_eV": -0.01, "rev-vdW-DF2_prefactor_over_the_top_at_300_°C_per_s": "1.4e+13", "log10_rate_constant_per_s": {"rev-vdW-DF2": [9.7, 10.3, 10.8], "r²SCAN+rVV10": [8.7, 9.5, 10.1], "optB88-vdW": [10.3, 10.8, 11.2], "RPBE": [11.8, 12.1, 12.2], "range": [3.1, 2.6, 2.1], "range_without_RPBE": [1.6, 1.3, 1.1]}}}, "in_rev-vdW-DF2": {"apart": {"TaCp(CO)*": "Ta to 2 N and 3 Ta; C to 2 Ta; O to 2 Ta", "Ta(Cp)*": "Ta to 2 N and 4 Ta; C to 1 Ta", "CO*": "C to 3 Ta; O to 2 Ta"}, "along_the_path": {"before": {"eV_against_the_top_on_the_structures_mesh": -0.37, "parting_Ta1–O13_Å": 2.13, "bonded": "Ta to 2 N and 3 Ta; C to 1 Ta; C to 2 Ta"}, "top": {"eV_against_the_top_on_the_structures_mesh": 0.0, "parting_Ta1–O13_Å": 2.86, "bonded": "Ta to 2 N and 4 Ta; C to 1 Ta (×2)"}, "after": {"eV_against_the_top_on_the_structures_mesh": -0.17, "parting_Ta1–O13_Å": 4.21, "bonded": "Ta to 2 N and 4 Ta; C to 1 Ta (×2)"}}, "at_the_top": {"bonds_to_the_slab_Å": {"Ta1–N(s)": [2.03, 2.11], "Ta1–Ta(s)": [2.86, 2.95, 2.98, 3.53], "C8–Ta(s)": [2.58], "C12–Ta(s)": [2.11]}, "own_bonds_Å": {"Ta1–C2": 2.4, "Ta1–C4": 2.42, "C2–C4": 1.43, "Ta1–C6": 2.45, "C4–C6": 1.41, "Ta1–C8": 2.31, "C6–C8": 1.45, "Ta1–C10": 2.32, "C2–C10": 1.42, "C8–C10": 1.46, "C12–O13": 1.2}, "bader_charge_e": 0.09, "bader_charges_e": {"Ta1": 1.48, "C2": -0.15, "C4": -0.14, "C6": -0.15, "C8": -0.31, "C10": -0.17, "C12": 0.36, "O13": -1.16}, "work_function_eV": {"clean": 4.28, "with_it": 3.98}, "d_band_centre_of_the_bonded_atoms_when_clean_eV": 0.92, "largest_move_of_a_slab_atom_Å": 0.18, "wavenumbers_cm-1": "117i 39 76 95 108 126 146 149 288 308 322 325 399 420 573 591 750 765 795 811 820 867 876 949 977 1027 1046 1081 1211 1288 1346 1380 1401 1663 2908 3133 3139 3149 3155", "structure_Å": "Ta1 0.00 0.00 1.05; C2 0.23 -0.63 3.36; H3 -0.58 -1.17 3.86; C4 0.37 0.79 3.31; H5 -0.31 1.51 3.76; C6 1.55 1.11 2.59; H7 1.94 2.10 2.40; C8 2.08 -0.12 2.05; H9 3.11 -0.28 1.69; C10 1.26 -1.21 2.58; H11 1.48 -2.26 2.45; C12 -2.79 1.49 1.12; O13 -2.54 0.82 2.09; Ta(s) -1.77 0.35 -1.28; Ta(s) 0.20 2.96 -0.86; Ta(s) 0.22 -2.29 -0.84; N(s) 0.29 0.92 -0.82; Ta(s) 2.40 0.23 -0.49; N(s) -1.34 -1.24 0.17; Ta(s) -2.96 2.84 -0.48"}}, "run_times": ["a search for a fragment's poses with the learned potential PET-MAD (109 atoms): 1,144 s on 16 vCPUs (AMD EPYC).", "a search for a step's saddles with the learned potential PET-MAD (109 atoms): 1,619 s on 16 vCPUs (Intel Xeon).", "rev-vdW-DF2 search for a saddle and its ends in our DFT code, with the learned potential PET-MAD choosing the steps, 2 runs (109 atoms): 1,092 to 1,229 s each on 16 vCPUs (AMD EPYC).", "rev-vdW-DF2 relaxation of a slab in our DFT code (96 atoms): 72 s on 16 vCPUs (AMD EPYC).", "rev-vdW-DF2 single point on a slab in our DFT code, with a search for lower electronic states, 3 runs (96 to 109 atoms): 88 to 746 s each on 16 vCPUs (AMD EPYC, Intel Xeon).", "r²SCAN+rVV10 single point on a slab in our DFT code, with a search for lower electronic states, 2 runs (96 to 109 atoms): 280 to 520 s each on 16 vCPUs (AMD EPYC).", "optB88-vdW single point on a slab in our DFT code, with a search for lower electronic states, 2 runs (96 to 109 atoms): 127 to 272 s each on 16 vCPUs (AMD EPYC, Intel Xeon).", "RPBE single point on a slab in our DFT code, with a search for lower electronic states, 2 runs (96 to 109 atoms): 103 to 172 s each on 16 vCPUs (Intel Xeon).", "searches for saddles and their ends with a learned potential, and not DFT (109 atoms): 33 s on one shared H100.", "rev-vdW-DF2 force constants of an adsorbate by finite differences in our DFT code, 3 runs (109 atoms): 884 to 3,051 s each on 16 vCPUs (AMD EPYC, Intel Xeon)."]}